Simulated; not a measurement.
{"formula": "SrCu5", "space_group": "F-43m", "property": "relaxed structure and formation energy", "method": {"name": "r²SCAN", "program": "dft", "known_error": "On alloys and other crystals with few anions or none in our tests, it missed measured formation enthalpies by 0.05 eV per atom and volumes by 1.5% on average. Its competing phases and elements may have used any of our builds. Put on one zero, their energies agreed within 0.13 meV per atom in nine of ten, but about one magnetic run in fifty ended in another state."}, "notes": ["A learned potential took the relaxation's first steps, and DFT finished it. No distortion of lower symmetry was looked for, except any that an order of spins or orbitals brings, so the crystal may be unstable against one.", "The hull is built from a list of measured and predicted phases of these elements, in the same method. Most of those were relaxed by a learned potential and then loosely by DFT, which in a few left the potential's cell as it was.", "In our tests the cohesive energies of 22 transition metals missed by 0.4 eV per atom on average, and a compound carries its elements' errors in proportion.", "The states at the Fermi level are averaged over about 0.1 eV.", "A label such as Cu1 counts that element's sites, in the structure's order.", "The formation energy is relative to fcc Sr (ferromagnetic in r²SCAN, unlike the real metal; the moments lower that metal by about 8 meV per Sr atom) and fcc Cu."], "values": {"formation_energy_eV_per_atom": 0.092, "energy_above_hull_meV_per_atom": 140, "cohesive_energy_eV_per_atom": 3.45, "band_gap_eV": 0.0, "states_at_fermi_level_per_eV_per_atom": 0.53, "unenhanced_sommerfeld_coefficient_mJ_per_K2_per_mol_of_atoms": 1.25, "density_g_per_cm3": 7.35, "volume_Å3_per_atom": 15.27, "magnetic_order": "none", "dimensions_of_bonding": 3, "is_polar": false, "nearest_neighbours_Å": {"Cu–Cu": 2.49, "Sr–Cu": 2.97}, "neighbours": {"Sr": "16 Cu (12 at 2.97 and 4 at 3.10 Å)", "Cu1": "12 Cu at 2.96 Å and 4 Sr at 3.10 Å", "Cu2": "9 Cu (3 at 2.49, 3 at 2.57 and 3 at 2.96 Å) and 3 Sr at 2.97 Å [icosahedron]"}, "lowest_mixture_of_other_formulas": [{"formula": "SrCu3", "space_group": "R-3m", "share_of_atoms": 0.533, "formation_energy_eV_per_atom": -0.062, "structure_is_from": "OQMD"}, {"formula": "SrCu13", "space_group": "Fm-3c", "share_of_atoms": 0.467, "formation_energy_eV_per_atom": -0.031, "structure_is_by_analogy": true}], "energy_above_that_mixture_meV_per_atom": 140}, "measured": ["Measured on SrCu5 (P6/mmm): volume 16.21 Å³/atom (diffraction)."], "structure": {"cell": {"a": 7.155}, "sites": [["Sr", "4a", 0, 0, 0], ["Cu", "4c", 0.25, 0.25, 0.25], ["Cu", "16e", 0.623, 0.623, 0.623]], "relaxed_in": "r²SCAN", "before_relaxation": {"source": "a guess, made by putting other elements into a known structure and scaling its cell", "space_group": "F-43m", "cell": {"a": 7.168}, "sites": [["Sr", "4a", 0, 0, 0], ["Cu", "4c", 0.25, 0.25, 0.25], ["Cu", "16e", 0.6248, 0.6248, 0.6248]]}}, "notes_on_the_results": {"notes": ["Another structure of this formula, a measured one (COD 1524108) in space group P6/mmm, lies 139 meV per atom below the crystal. That structure has a formation energy of −0.048 eV per atom and 15.7 Å³ per atom, and is listed with 6 atoms in its primitive cell. On its own mesh of k-points, that structure's gap is zero in r²SCAN.", "No lower state came from starting with parallel spins."]}, "run_times": {"relaxation_and_ground_state": ["The learned potential PET-MAD, first guess at the structure, which DFT may not use (6 atoms): 9 s on 4 vCPUs (AMD EPYC).", "r²SCAN single point, 5 runs (6 atoms): from 5 s (7×7×7 k-mesh, light settings) to 13 s (1,024 k-points) on 4 vCPUs (Intel Xeon), summing to 48 s.", "r²SCAN relaxation (6 atoms, 432 k-points, 5 steps): 11 s on 4 vCPUs (Intel Xeon).", "r²SCAN single point with band energies (6 atoms, 8×8×8 k-mesh, bands at 96 k-points): 20 s on 4 vCPUs (Intel Xeon).", "Together these used 5.9 vCPU-minutes."]}}